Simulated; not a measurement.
{"formula": "CsTi3Bi5", "space_group": "P6/mmm", "property": "relaxed structure and ground state", "method": {"name": "r²SCAN+D4", "program": "dft", "in_general": "The crystal is relaxed with density functional theory in a plane-wave PAW code, using r²SCAN+D4, with spin. That is r²SCAN, a meta-GGA functional, with the D4 correction for dispersion forces. DFT starts from a learned potential's guess (PET-MAD or PET-OMat) where that lies near the starting structure, and from the starting structure too where the guess goes far. A few collinear magnetic orders are tried wherever a moment survives, and the relaxation keeps the starting symmetry unless such an order lowers it. All this is at 0 K, for perfectly ordered crystals, without zero-point energy, spin–orbit coupling or a Hubbard U. D4 adds an attraction between pairs of atoms, whose strength goes by their elements, their numbers of neighbours and their estimated charges, and a term for triples. For many elements the pairs' strength can change abruptly with the number of neighbours, which put steps of up to 40 meV per atom in the energies of their measured crystals as we scaled the cells. Such steps turned up with Be, Na, Mg, K, Ca, Cr, Mn, Fe, Co, Ni, Rb, Sr, Tc, Ru, Pd, In, Sn, Cs, Ba, Eu, Re, Os, Tl and Pb, though seldom with some of them. Smaller ones, of up to about 7 meV per atom, also turned up with some of the other elements, most often Mo and W."}, "notes": ["The dispersion term of r²SCAN+D4 can change abruptly with an atom's number of neighbours. As we scaled measured crystals' cells, this put steps of up to 5 meV per atom in the energies of some with Cs. We didn't check this crystal or its elements' references for such a step. One could make its cell and energy wrong."], "structure": {"cell": {"a": 5.788, "c": 9.565}, "sites": [["Cs", "1a", 0, 0, 0], ["Ti", "3g", 0.5, 0, 0.5], ["Bi", "1b", 0, 0, 0.5], ["Bi", "4h", "1/3", "2/3", 0.2461]], "relaxed_in": "r²SCAN+D4", "starting_structure": "a calculated one from the Open Quantum Materials Database", "before_relaxation": {"space_group": "P6/mmm", "cell": {"a": 5.799, "c": 9.372}, "sites": [["Cs", "1a", 0, 0, 0], ["Ti", "3g", 0.5, 0, 0.5], ["Bi", "1b", 0, 0, 0.5], ["Bi", "4h", "1/3", "2/3", 0.2387]]}}, "values": {"volume_Å3_per_atom": 30.83, "density_g_per_cm3": 7.91, "formation_energy_eV_per_atom": -0.383, "band_gap_eV": 0.0, "magnetic_order": "none"}, "notes_on_the_results": {"notes": ["Relaxed CsTi₃Bi₅: space group P6/mmm, 9 atoms in the primitive cell, 30.83 Å³ per atom, 7.91 g/cm³", "Neighbours: Cs has 14 Bi (12 at 4.09 and 2 at 4.78 Å). Ti has 4 Ti at 2.89 Å and 6 Bi (2 at 2.89 and 4 at 2.95 Å). Bi1 has 6 Ti at 2.89 Å, 12 Bi at 4.13 Å and 2 Cs at 4.78 Å. Bi2 has 3 Ti at 2.95 Å, 3 Bi at 3.34 Å and 3 Cs at 4.09 Å.", "Formation energy: −0.383 eV per atom, from bcc Cs (space group Im-3m), ω-Ti (space group P6/mmm; r²SCAN+D4 puts this form 18 meV per atom lower than hcp Ti) and rhombohedral Bi (space group R-3m).", "Magnetism: no moments. No lower state came from starting with parallel or opposed spins.", "Band gap (r²SCAN+D4): none, so it is a metal. The density of states at the Fermi level, averaged over about 0.1 eV, is 0.52 per eV per atom."]}, "run_times": {"this_calculation": ["The learned potential PET-MAD, first guess at the structure, which DFT may not use (9 atoms): 19 s on 4 vCPUs (AMD EPYC).", "r²SCAN+D4 single point, 8 runs: from 19 s (9 atoms, 144 k-points, light settings) to 43 s (9 atoms, 144 k-points, spin-polarised, light settings) on 4 vCPUs (Intel Xeon), summing to 4.2 min.", "r²SCAN+D4 single point, 2 runs (18 atoms, 72 k-points, spin-polarised, light settings): 21 to 26 s each on 16 vCPUs (Intel Xeon).", "r²SCAN+D4 relaxation (9 atoms, 196 k-points, 5 steps): 7 s on 16 vCPUs (AMD EPYC).", "r²SCAN+D4 single point with band energies (9 atoms, 196 k-points, bands at 90 k-points): 10 s on 16 vCPUs (Intel Xeon).", "Together these used 35 vCPU-minutes."]}}